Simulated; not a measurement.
{"formula": "InGa2As3", "space_group": "Cc", "property": "surface energy and band edges", "of": {"face": "(0 0 1)", "terminations": ["InGa2, with As at 0.74 Å beneath it as cut", "2 As, with As at 0.14 Å beneath it as cut"]}, "method": {"name": "r²SCAN+rVV10 on a slab", "program": "dft"}, "notes": ["The cut breaks 4.6 Ga–As (2.46 to 2.47 Å) and 2.3 In–As (2.60 Å) bonds per nm², for the two new faces together.", "The slab's two sides differ, so its energy and stress are their means, and any pair of numbers is in the order of the terminations.", "The slab is bare and stoichiometric. A learned potential (PET-OMat) chose its cut."], "caution": "Some of these results are doubtful; see the notes after them.", "structure": {"cell": {"a": 7.085, "b": 12.295, "c": 7.073, "beta": 109.27}, "sites": [["In", "4a", 0, 0.086, 0], ["Ga", "4a", 0.0003, 0.417, -0.0001], ["Ga", "4a", 0.4992, 0.246, -0.0006], ["As", "4a", 0.364, 0.4071, 0.1102], ["As", "4a", 0.3675, 0.2399, 0.6302], ["As", "4a", 0.3918, 0.0817, 0.1321]], "relaxed_in": "r²SCAN+rVV10", "starting_structure": "a calculated one from the Alexandria database", "slab": {"atoms": 36, "thickness_A": 20.0, "surface_cell": {"a": 7.08, "b": 7.1, "gamma": 60.0}}}, "values": {"mean_surface_energy_J_per_m2": null, "ionisation_energy_eV": null, "electron_affinity_eV": null}, "ground_state": {"method": "r²SCAN+rVV10", "program": "dft", "energy_above_hull_meV_per_atom": 11, "magnetic_order": "none"}, "notes_on_the_results": {"notes": ["As cut, the slab seems to have an electric field inside, from a polar cut or from charge that passes between its sides, and it wasn't relaxed. Another termination of this face needn't have one. Such a field tilts a slab's levels, and makes its energy depend on its thickness. So its figures are unreliable, and none is given as a value.", "The remaining notes are on the crystal's structure and ground state.", "At its size, the gap in r²SCAN+rVV10 is typically 20 to 40% too narrow, by our tests, and can be under half the real one."], "on_the_method": {"known_error": "None applies, since it gives no value."}}, "run_times": {"this_property": ["The learned potential PET-OMat, first guess at the structure, which DFT may not use (12 atoms): 11 s on 4 vCPUs (AMD EPYC).", "The learned potential PET-OMat, screening and relaxations of candidate slabs, 5 runs (at most 128 atoms): from 69 s (1 face) to 4.3 min (14 faces) on 16 vCPUs, summing to 11 min.", "r²SCAN+rVV10 relaxation in a fixed cell (24 atoms, 16 k-points, cell with vacuum, 4 steps): 2.0 min on 4 vCPUs (Intel Xeon 6975P-C).", "r²SCAN+rVV10 single point, 3 runs: from 17 s (12 atoms, 96 k-points) to 1.8 min (24 atoms, 16 k-points, cell with vacuum) on 4 vCPUs, summing to 3.0 min.", "r²SCAN+rVV10 relaxation in a fixed cell, 3 runs (cell with vacuum): from 44 s (60 atoms, 4 k-points, 4 steps) to 2.5 min (96 atoms, 4 k-points, 4 steps) on 16 vCPUs (AMD EPYC), summing to 4.1 min.", "r²SCAN+rVV10 single point, 25 runs: from 15 s (12 atoms, 112 k-points) to 5.2 min (72 atoms, 40 k-points, cell with vacuum) on 16 vCPUs (AMD EPYC), summing to 42 min.", "r²SCAN+rVV10 single point, 3 runs: from 21 s to 32 s (both of those: 12 atoms, 96 k-points) on 4 vCPUs (AMD EPYC), summing to 84 s.", "r²SCAN+rVV10 single point with band energies, 2 runs (cell with vacuum): 54 s (36 atoms, 16 k-points, bands at 20 k-points) and 4.8 min (96 atoms, 9 k-points, bands at 12 k-points) on 16 vCPUs (AMD EPYC).", "r²SCAN+rVV10 single point with band energies (12 atoms, 4×4×4 k-mesh, bands at 1 k-point): 19 s on 4 vCPUs (AMD EPYC).", "HSE06 single point with band energies (12 atoms, 4×4×4 k-mesh, bands at 2 k-points): 58 s on 16 vCPUs (AMD EPYC).", "HSE06 single point, 2 runs (cell with vacuum): 72 s (24 atoms, 9 k-points) and 4.8 min (60 atoms, 4 k-points) on 16 vCPUs (AMD EPYC).", "Together these used 19 vCPU-hours.", "These runs were for 8 cuts of its faces together."]}}